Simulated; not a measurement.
{"formula": "La2Ni4AuSn3", "space_group": "P-4m2", "property": "plasma frequency and Fermi velocity", "method": {"name": "r²SCAN", "program": "The DFT code and BoltzTraP2 26.3.1", "known_error": "In our tests on 28 metals, its plasma frequencies missed the measured ones by 13% in the median and were mostly too high, most of all in the magnets Fe and FeSn, at 1.7 and 2.6 times the measured."}, "notes": ["BoltzTraP2 interpolated the bands from 660 irreducible k-points. The sums over the Fermi surface are at 300 K, without spin–orbit coupling. The plasma frequency is Drude's, unscreened. All electrons are taken to have one mean free path λ, which isn't calculated. Correlations that make electrons heavier are left out."], "values": {"plasma_frequency_eV": 3.8, "rms_fermi_velocity_1e5_m_per_s": 3.81, "resistivity_times_mean_free_path_1e-16_ohm_m2": 14.1, "lowest_plasma_frequency_eV": 2.6, "highest_plasma_frequency_eV": 4.27, "resistivity_times_mean_free_path_along_best_axis_1e-16_ohm_m2": 11.2, "resistivity_times_mean_free_path_along_worst_axis_1e-16_ohm_m2": 28.1}, "structure": {"cell": {"a": 4.458, "c": 10.043}, "sites": [["La", "2g", 0, 0.5, 0.2471], ["Ni", "1a", 0, 0, 0], ["Ni", "1b", 0.5, 0.5, 0], ["Ni", "2g", 0, 0.5, 0.6277], ["Au", "1c", 0.5, 0.5, 0.5], ["Sn", "1d", 0, 0, 0.5], ["Sn", "2g", 0, 0.5, 0.8771]], "relaxed_in": "r²SCAN", "starting_structure": "a calculated one from the Alexandria database"}, "ground_state": {"method": "r²SCAN", "program": "dft", "energy_above_hull_meV_per_atom": 57, "magnetic_order": "none"}, "notes_on_the_results": {"notes": ["The plasma frequency is 4.27 eV in the ab plane and 2.60 along c, with a root mean square of 3.80. On their own k-mesh, these sums have 0.76 states per eV and atom at the Fermi level.", "The resistivity times λ is 11.2 × 10⁻¹⁶ Ω m² in the ab plane and 28.1 along c, with a harmonic mean of 14.1."]}, "run_times": {"this_property": ["r²SCAN single point with band energies (10 atoms, 256 k-points, bands at 50 k-points): 31 s on 4 vCPUs (AMD EPYC).", "r²SCAN single point with band energies, 6 runs (10 atoms, 256 k-points): from 12 s (bands at 115 k-points) to 48 s (bands at 320 k-points) on 16 vCPUs, summing to 3.6 min.", "BoltzTraP2, band interpolation and Boltzmann transport, 4 runs (10 atoms): from 3 s (7 bands, 50 irreducible k-points) to 6 s (8 bands, 660 irreducible k-points) on 4 vCPUs (Intel Xeon), summing to 17 s.", "Together these used 61 vCPU-minutes."]}}